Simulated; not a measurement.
{"material": "amorphous B₀.₉Ti₀.₁O₁.₅₅ on 4H-SiC", "family": "amorphous insulators on GaN and silicon carbide", "design": {"channel": "4H-SiC", "host": "B", "guest": "Ti", "share": 0.1, "nitrogen": 0}, "what": "band alignment of amorphous B₀.₉Ti₀.₁O₁.₅₅ on 4H-SiC(0001)", "method": "The line-up is the mean of 10 stacks in r²SCAN, and the insulator's edges are the median of 6 vibrating cells in dielectric-dependent PBE0. All were quenched with the learned potential PET-MAD. The channel's edges are HSE06's, with spin–orbit coupling. The code is our DFT code, but for the channel's lattice and spin–orbit shift and the permittivity, which are VASP's. The interfaces are abrupt, with no interlayer. A stack has a gap if r²SCAN gives it over 0.3 eV at its one k-point. The others are averaged in, and the barriers are unsound if they are the majority. The optical permittivity is from r²SCAN in VASP.", "check_against_measurements": {"summary": "Barriers for holes were compared with 18 photoemission values from three groups, mostly of simple oxides on GaN. A change of insulator within one group's values was 0.63 eV off, against 1.03 eV for predicting no change, but among the metal oxides alone it was hardly better than predicting no change. Barriers for electrons failed the same check (1.6 eV off, no better than no change), and oxynitrides, the interface's own dipole and the other properties are unchecked.", "properties": {"barrier for holes": {"bar": "missed, with an error in a change of 0.63 eV, where 0.5 was allowed and predicting no change gives 1.03", "least_change_taken_as_resolved": "0.65 eV"}}, "failed": {"barrier for electrons": "an error in a change of 1.63 eV, against a bar of 0.50 and 1.60 for predicting no change"}}, "known_limit": "Against 12 measured cases on GaN and SiC, ten of this method's conduction edges were within about 0.8 eV, as often high as low. MgO's was about 3 eV too low, and that of an oxide of Al and Ti 1.5 eV too high. So a change in the barrier for electrons between insulators was no better than predicting none.", "caveats": ["By our own rule, a cell is partly crystallised if its cations' strongest Bragg peak is over half a perfect crystal's. Glassy ones have 0.15 to 0.4 of it, and some lie between.", "The hybrid's gaps of these glasses can miss those of real films by about 2 eV either way. Silica's is 9.9 eV against a measured 8.9 (Afanas'ev and Stesmans, 2000), and MgO's barriers on GaN are 2.3 eV for holes and 0.1 for electrons, against a measured 1.2 and 2.8 (Supardan and colleagues, 2019)."], "percent_of_stacks_with_a_gap": 100.0, "channel_gap_ev": 3.137, "values": {"electron_barrier_ev": 2.231, "hole_barrier_ev": 3.304, "insulator_gap_ev": 8.672, "density_g_cm3": 1.67, "optical_permittivity": 2.12}, "standard_errors_of_sampling": {"electron_barrier_ev": 0.127, "hole_barrier_ev": 0.115, "insulator_gap_ev": 0.121, "density_g_cm3": 0.044, "optical_permittivity": 0.032}, "partly_crystallised_but_counted_with_the_rest": {"stacks": "0 of 10", "cells_of_the_glass": "0 of 6"}, "definitions": "The barrier for holes is the channel's valence edge less the insulator's, and that for electrons is the insulator's conduction edge less the channel's. By our own rule, the glass's valence edge passes over one filled level for every 20 anions, which in oxides usually puts it 0.2 to 0.7 eV under the highest, and with nitrogen can put it further. Its conduction edge passes over up to as many empty levels that are spread over fewer than ten atoms.", "run_times": ["r²SCAN and HSE06 on the channel's crystal in our DFT code (8 atoms): 8 s on 16 vCPUs (Intel Xeon).", "melt, quench and vibrations of the glass with PET-MAD, 6 runs (130 atoms): 2,050 to 2,421 s each on 4 vCPUs (Intel Xeon).", "r²SCAN relaxation of the glass in our DFT code, 6 runs (130 atoms): 234 to 874 s each on 16 vCPUs (AMD EPYC).", "levels of the glass in our DFT code, once with HSE06 and twice with dielectric-dependent PBE0, 6 runs (130 atoms): 256 to 439 s each on 16 vCPUs (AMD EPYC).", "melt and quench of the insulator on the channel with PET-MAD, 10 runs (300 atoms): 1,694 to 3,412 s each on 16 vCPUs (AMD EPYC).", "r²SCAN relaxation of the stack in our DFT code, 10 runs (396 atoms): 283 to 618 s each on 16 vCPUs (Intel Xeon)."]}